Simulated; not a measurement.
{"formula": "BeB2C2", "space_group": "Pmmn", "property": "surface energy and band edges", "of": {"face": "(2 3 1)", "termination": "BeB4, with BeC4 at 0.48 Å and BeB4 at 1.54 Å beneath it as cut"}, "method": {"name": "r²SCAN on a slab, with HSE06 for the band edges that are marked so", "program": "dft", "known_error": "In our tests on ten faces, ionisation energies were on average 0.4 eV off in HSE06 and 0.8 in r²SCAN, and up to 1.1 and 1.7 too low (MgO), and seven faces' affinities 0.3 and 0.4 eV off on average, and up to 0.9 and 1.2; the surface energy is untested."}, "notes": ["The band edges are the crystal's own, and leave out the face's states in the gap.", "The cut isn't flat, but goes round some atoms.", "The cut breaks 9.9 Be–C (1.82 to 1.98 Å) and 7.9 B–C (1.54 to 1.58 Å) bonds per nm², for the two new faces together.", "The slab is bare and stoichiometric. A learned potential (PET-OMat) chose its cut and starting positions, from which r²SCAN relaxed it, with its middle held. A reconstruction may have been missed."], "caution": "Some of these results are doubtful; see the notes after them.", "structure": {"origin_choice": 2, "cell": {"a": 5.414, "b": 6.134, "c": 4.684}, "sites": [["Be", "4e", 0.25, 0.0465, 0.182], ["B", "2a", 0.25, 0.25, 0.5204], ["B", "2b", 0.25, 0.75, 0.5021], ["B", "4f", 0.5017, 0.25, 0.007], ["C", "2a", 0.25, 0.25, 0.8547], ["C", "2b", 0.25, 0.75, 0.1671], ["C", "4f", 0.0071, 0.25, 0.3384]], "relaxed_in": "r²SCAN", "starting_structure": "a calculated one from the Materials Project", "slab": {"atoms": 220, "thickness_A": 16.9, "surface_cell": {"a": 9.43, "b": 10.82, "gamma": 98.2}}}, "values": {"surface_energy_J_per_m2": 2.65, "ionisation_energy_eV": 4.86, "electron_affinity_eV": 4.45, "ionisation_energy_hse06_eV": 5.43, "electron_affinity_hse06_eV": 4.34, "filled_surface_states_above_valence_top_eV": 0.88, "tensile_surface_stress_averaged_over_directions_N_per_m": -0.5, "outer_atoms_move_out_from_slab_middle_A": {"Be": -0.34, "B": {"least": -1.06, "greatest": -0.27}}}, "ground_state": {"method": "r²SCAN", "program": "dft", "energy_above_hull_meV_per_atom": 12, "magnetic_order": "none"}, "notes_on_the_results": {"notes": ["Relaxing moves Be atoms by up to 1.7 Å, so the values are of a face that has rearranged, and may no longer end as it was cut.", "The whole of the slab's own gap lies at least 0.5 eV above the crystal's gap. In a thick crystal, charge would pass between the face and the inside and bend the bands, so the ionisation energy and the affinity may be too high by about as much.", "The remaining notes are on the crystal's structure and ground state.", "In r²SCAN, a gap as narrow as this crystal's is often half the real one, or less."]}, "run_times": {"this_property": ["The learned potential PET-OMat, first guess at the structure, which DFT may not use (20 atoms): 19 s on 4 vCPUs (Intel Xeon).", "The learned potential PET-OMat, screening and relaxations of candidate slabs, 5 runs: from 7 s (at most 128 atoms) to 8.1 min (at most 128 atoms, 12 faces) on 16 vCPUs, summing to 20 min.", "r²SCAN relaxation in a fixed cell (40 atoms, 25 k-points, cell with vacuum, 5 steps): 10 s on 16 vCPUs (AMD EPYC).", "r²SCAN single point (40 atoms, 36 k-points, cell with vacuum): 8 s on 16 vCPUs (AMD EPYC).", "r²SCAN single point (20 atoms, 6×6×6 k-mesh): 7 s on 4 vCPUs (AMD EPYC 9R45).", "r²SCAN relaxation in a fixed cell, 5 runs (cell with vacuum): from 12 s (60 atoms, 25 k-points, 3 steps) to 1.7 min (220 atoms, 9 k-points, 10 steps) on 16 vCPUs (AMD EPYC), summing to 3.4 min.", "r²SCAN single point, 8 runs: from 5 s (60 atoms, 9 k-points, cell with vacuum) to 57 s (220 atoms, 9 k-points, cell with vacuum) on 16 vCPUs (AMD EPYC), summing to 2.9 min.", "r²SCAN single point, 2 runs: 10 s (40 atoms, 12 k-points, cell with vacuum) and 14 s (20 atoms, 240 k-points) on 4 vCPUs (AMD EPYC).", "r²SCAN single point with band energies, 3 runs (cell with vacuum): from 22 s (60 atoms, 36 k-points, bands at 28 k-points) to 1.9 min (220 atoms, 9 k-points, bands at 14 k-points) on 16 vCPUs (AMD EPYC), summing to 3.2 min.", "r²SCAN single point with band energies (20 atoms, 108 k-points, bands at 1 k-point): 8 s on 4 vCPUs (AMD EPYC).", "HSE06 single point with band energies (20 atoms, 108 k-points, bands at 2 k-points): 14 s on 16 vCPUs (AMD EPYC).", "HSE06 single point, 3 runs (cell with vacuum): from 22 s (40 atoms, 12 k-points) to 2.9 min (140 atoms, 4 k-points) on 16 vCPUs (AMD EPYC), summing to 3.9 min.", "Together these used 9.1 vCPU-hours.", "These runs were for 3 cuts of its faces together."]}}